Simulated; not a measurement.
{"fragment": "AlH3(N(CH3)3)", "formula": "AlC3H12N", "covered_by": "dmap*, 2 in the cell, or 1.1 a nm²", "abbreviations": {"dmap": "1-dimethylamino-2-propoxide, C5H12NO"}, "face": "θ-CuAl₂(001)", "about": "Part of a network of reactions for the thermal atomic layer deposition of CuAl2 on itself. The slab was cut from the crystal at rev-vdW-DF2's lattice (a = 6.044, c = 4.870 Å), and is 7.1 Å thick, with its lowest 55% of atoms held and Al outermost. In rev-vdW-DF2 it had the lowest surface energy of 29 endings of 9 low-index faces that aren't polar, each in its smallest cell, at chemical potentials midway between those of the film's equilibria with its two neighbouring solids. In rev-vdW-DF2's tests of this slab with Cl, CO and an adatom, a finer k-mesh than the energies' moved an energy of adsorption by up to 0.07 eV (5.8%), a wider cell (where the site was the same) by 0.02 eV (1.8%), and more held layers by 0.10 eV (8.0%), where the percentages are of those energies' mean size. The film is taken to be this form of the crystal, though it may grow in another, or be amorphous.", "method": "Plane-wave PAW DFT in our DFT code. rev-vdW-DF2 made the structures and vibrations, from starts that learned potentials proposed, and r²SCAN+rVV10, optB88-vdW and RPBE are single points on those structures. optB88-vdW is close kin to rev-vdW-DF2, so their agreement shows little. RPBE has no dispersion, so it binds large fragments too weakly, to the slab and to each other. A star marks what is adsorbed. Energies are electronic, with no zero-point energy unless they say so. PET-MAD ran with D3 dispersion. The slab is Al80Cu30, with its lowest 60 atoms held, in a cell of 1.83 nm² by 27.5 Å, with a dipole correction. Its k-mesh is 2×2 shifted for structures and 3×3 for energies, which are extrapolated from a Gaussian smearing of 0.2 eV. Each energy had a search for lower electronic states. rev-vdW-DF2's also tested for a magnet, and the other methods have spin only where it found one. In a bond or a structure the slab's atoms are marked (s) and the layer's (l), and z is from the slab's highest atom under the layer alone. Atoms count as bonded within 1.22 times the sum of their covalent radii plus 0.1 Å, and hollows of different stacking aren't told apart. Wavenumbers are with the slab held still, so by the reduced mass the stretch of a bond to one of its atoms is too low, by up to about half where that atom is much the lighter. The layer is held still too, so the stretch of a heavy atom's bond to one of its light atoms can be several times too low. The layer's copies are spectators, and whatever the equation names is added to them. Every structure has that same count, which stay whole on the slab but are arranged anew, and its energy is taken against the layer alone, as its own search arranged it, which needn't be the lowest way. What is added can squeeze the spectators into the rest of a small cell, which can cost more than on a wide face at this coverage. Only a metal atom that is added, bare or in a complex, may bond to spectators, and not if one of its ligands is their like. Any other bond to one counts as another species, and so as another step. Whether such a layer would form, or last at a process's temperature, isn't tested here.", "the_layer_alone_in_rev-vdW-DF2": {"copies_by_their_bonds": {"N to 1 Al; O to 2 Al": 2}, "it_rebuilds_the_face": "It moves atoms of the slab by up to about 0.8 Å."}, "known_errors": ["Against 9 binding energies of H, O and small molecules on Ru, Rh and Ir, derived from measurements, the mean absolute error was 0.33 eV (29% of the mean size) in rev-vdW-DF2, 0.49 (43%) in r²SCAN+rVV10, 0.33 (29%) in optB88-vdW and 0.29 (25%) in RPBE. In rev-vdW-DF2, all of them were too strong. RPBE's error is mostly that of NH₃ and two alkanes, which it binds too weakly or not at all. In rev-vdW-DF2, 7 differences between them of over 0.2 eV (0.61 on average) were 25% off, and 100% had the right sign. So rev-vdW-DF2 missed our pass mark (0.2 eV and 25%, with differences under 50% off and 85% right in sign). Trends between faces are barely tested. No measured case had a halogen, a precursor or a large ligand, or was on Mo or a compound.", "In all 26 whole reactions that were checked against tabulated enthalpies (of metal halides, carbonyls and RuO₄), all four methods put the way from the gaseous precursor to the film too far uphill, by a mean 1.6 to 1.9 eV a molecule (47% to 57% of the mean size). Their spread doesn't show this error, and how it's shared among the steps is unknown.", "That check is of clean faces. Among spectators only two values were checked, water's binding among O on Ru and CO's barrier to burning among O on Rh (with 0.44 of a layer, against the measured 0.5), and the mean absolute error was 0.18 eV (20% of the mean size) in rev-vdW-DF2, 0.33 (37%) in r²SCAN+rVV10, 0.18 (21%) in optB88-vdW and 0.27 (30%) in RPBE. These are too few for a pass.", "A lower arrangement may exist. A fragment that is no step's reactant has seldom had such a start.", "Of 161 random states and tops on covered faces, a search twice as long from another seed found one lower by over 0.1 eV for 29 (18%), by 1.12 eV at most, and only a higher one for 25. It found one for 1 of the 2 that had none.", "In 14 random cases with no spin in the narrower cells, VASP's r²SCAN+rVV10 gave the saddles' heights over their two ends within 0.008 eV of this program's on average (1.0% of their mean size), and 0.04 eV at worst."], "search": "The learned potential PET-MAD relaxed 56 starts, and then 32 changes to the lowest. The starts brought the free molecule down onto the layer or into a hole in it, or took its poses from the clean face, so a lower form may lie behind a barrier. Another learned potential relaxed the lowest again. DFT relaxed 5 of the proposed structures.", "reaction": "AlH3(N(CH3)3)(g) → AlH3(N(CH3)3)*", "its_energy_eV": {"covered": {"rev-vdW-DF2": -1.61, "r²SCAN+rVV10": -1.78, "optB88-vdW": -1.64, "RPBE": -0.81, "range": "0.97 eV, 66% of their mean size (0.17 eV without RPBE)", "signs": "agree"}, "clean": {"rev-vdW-DF2": -1.75, "r²SCAN+rVV10": -2.0, "optB88-vdW": -1.72, "RPBE": -1.04}}, "rise_from_the_clean_face_eV": {"rev-vdW-DF2": 0.14, "r²SCAN+rVV10": 0.22, "optB88-vdW": 0.09, "RPBE": 0.23, "range": "0.14 eV, 82% of their mean size (0.13 eV without RPBE)", "signs": "agree"}, "entrance": "PET-MAD pressed the molecule through the layer onto the slab and lifted it off in several ways, and DFT relaxed only the highest point of the lowest one or two, with the height of its centre held and springs that keep its bonds from stretching far, which can raise it. A point whose layer then moved by over 0.8 Å is passed over, so the easiest way in may be lower. It lay 5.7 Å from the slab, and at -0.12 eV against the free molecule in rev-vdW-DF2. So no clear barrier over the gas was seen, but the potential may hide one further in. The layer moved by up to 0.4 Å in that relaxation, so a point further in may lie higher.", "in_rev-vdW-DF2": {"bonded": "Al to 4 Al and 1 Cu; H to 1 Al (×3)", "bonded_on_the_clean_face": "Al to 4 Al and 1 Cu; H to 1 Al (×3)", "bonds_to_the_slab_Å": {"Al1–Cu(s)": [2.6], "Al1–Al(s)": [2.62, 2.77, 2.81, 2.83], "H15–Al(s)": [1.75], "H16–Al(s)": [1.79], "H17–Al(s)": [1.74]}, "own_bonds_Å": {"Al1–N6": 2.16, "C2–N6": 1.48, "N6–C7": 1.48, "N6–C11": 1.48, "Al1–H15": 1.8, "Al1–H16": 1.79, "Al1–H17": 1.82}, "bader_charge_e": -0.87, "bader_charges_e": {"Al1": 1.7, "C2": 0.29, "N6": -1.09, "C7": 0.28, "C11": 0.3}, "work_function_eV": {"the_layer_alone": 2.5, "with_it": 2.04}, "wavenumbers_cm-1": "48 53 60 115 166 180 240 256 274 287 295 303 415 417 458 541 627 722 796 987 994 998 1036 1040 1077 1078 1111 1163 1201 1231 1235 1291 1351 1381 1386 1416 1422 1429 1430 1442 1448 1457 2899 2902 2908 2986 2988 2997 3028 3029 3031", "to_the_nearest_spectators_Å": ["H15–H(l) 2.91", "H9–H(l) 2.98"], "structure_Å": "Al1 0.00 0.00 1.22; C2 1.50 0.30 3.79; H3 2.13 0.97 3.17; H4 1.85 -0.73 3.65; H5 1.59 0.59 4.85; N6 0.10 0.41 3.33; C7 -0.38 1.80 3.56; H8 -0.32 2.05 4.63; H9 0.24 2.48 2.96; H10 -1.42 1.88 3.21; C11 -0.76 -0.54 4.07; H12 -1.79 -0.46 3.69; H13 -0.40 -1.56 3.89; H14 -0.74 -0.32 5.15; H15 1.54 -0.93 1.32; H16 -0.78 -1.60 1.41; H17 -1.71 0.61 1.34; Cu(s) -0.09 -0.13 -1.38; Al(s) -1.99 1.23 -0.26; Al(s) 1.20 1.90 -0.15; Al(s) -1.38 -1.99 -0.23; Al(s) 1.81 -1.51 -0.31; H(l) 3.83 -2.42 2.32; H(l) -0.24 5.34 2.27"}, "notes": ["Some of the clean face's values are from a cell of another width."], "notes_on_the_results": {"doubts": ["AlH3(N(CH3)3)*, with the layer, moves an atom of the slab by about 0.81 Å, so it doesn't simply lie on the face as that was cut."]}, "run_times": ["a search for a fragment's layers with the learned potential PET-MAD (300 atoms): 11,188 s on 16 vCPUs (AMD EPYC).", "anneals by molecular dynamics, and relaxations with a learned potential, and not DFT (148 atoms): 99 s on one shared H100.", "relaxations with a learned potential, and not DFT, 2 runs (148 to 165 atoms): 2 s each on one shared H100.", "rev-vdW-DF2 relaxation of a slab in our DFT code, 9 runs (148 to 165 atoms): 222 to 1,074 s each on 16 vCPUs (AMD EPYC, Intel Xeon).", "rev-vdW-DF2 single point on a slab in our DFT code, with a search for lower electronic states, 5 runs (148 to 165 atoms): 37 to 990 s each on 16 vCPUs (AMD EPYC, Intel Xeon).", "a search for a fragment's poses with the learned potential PET-MAD (127 atoms): 2,120 s on 16 vCPUs (Intel Xeon).", "a search for a fragment's poses among spectators with the learned potential PET-MAD (165 atoms): 2,235 s on 16 vCPUs (Intel Xeon).", "r²SCAN+rVV10 single point on a slab in our DFT code, with a search for lower electronic states, 4 runs (148 to 165 atoms): 221 to 587 s each on 16 vCPUs (AMD EPYC, Intel Xeon).", "optB88-vdW single point on a slab in our DFT code, with a search for lower electronic states, 4 runs (148 to 165 atoms): 96 to 293 s each on 16 vCPUs (AMD EPYC, Intel Xeon).", "RPBE single point on a slab in our DFT code, with a search for lower electronic states, 4 runs (148 to 165 atoms): 79 to 236 s each on 16 vCPUs (AMD EPYC, Intel Xeon).", "rev-vdW-DF2 force constants of an adsorbate by finite differences in our DFT code, 3 runs (165 atoms): 736 to 3,141 s each on 16 vCPUs (AMD EPYC, Intel Xeon).", "rev-vdW-DF2 relaxation with a molecule's height held in our DFT code, with the learned potential PET-MAD choosing the steps, 2 runs (165 atoms): 172 to 687 s each on 16 vCPUs (AMD EPYC, Intel Xeon).", "a run of our DFT code that needed more memory (165 atoms): 270 s on 16 vCPUs (AMD EPYC).", "rev-vdW-DF2 single point on a slab in our DFT code, with a search for lower electronic states (165 atoms): 196 s on 32 vCPUs (AMD EPYC)."]}